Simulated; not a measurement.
{"formula": "CoPt9Cu2", "space_group": "P4/mmm", "property": "magnetocrystalline anisotropy and orbital moments", "method": {"name": "r²SCAN with spin–orbit coupling, in the projected form, by second variation, summed by tetrahedra", "program": "dft", "known_error": "On 20 ferromagnetic metals in our tests, given their measured structures and orders, it had the measured easy direction for 16 and the anisotropy constant within a factor of two for 10, but another order can reverse its sign. r²SCAN has no unique form for spins that can tilt. On 60 random magnets with small cells, in the DFT code but with smearing, older PAW data and coarser k-meshes, the spin–orbit part in its multicollinear form, which we trust less, differed from the projected form's by a median of 21%, and had the other sign for 6. In the projected form, second variation came within 10% of self-consistent runs for 56 of the 58 of those that had both."}, "notes": ["In the calculated order, spins are opposed in half of the Co–Co pairs at 3.87 Å and in all at 5.47 Å. The real crystal's pattern can be another.", "With so heavy an element, second variation can be a third off a self-consistent result.", "The anisotropy is for 0 K, and includes the dipolar energy. We haven't tested the orbital moments against measurements.", "An element's sites are numbered as they come in the structure.", "The remaining notes are on the crystal's structure and ground state.", "r²SCAN puts the magnetic metals Cr, Fe and Co too low in energy beside many of their compounds, so one that has been made can seem unstable, most of all where that element is among its competing phases.", "r²SCAN can give a metal moments that are too large, or that the real one lacks, and can choose the wrong order."], "values": {"anisotropy_constant_MJ_per_m3": 0.23, "anisotropy_energy_meV_per_magnetic_atom": 0.24, "easy_axis": "c", "hard_axis": "b", "direction_is_clear_of_the_k_point_error": true, "orbital_moments_μB": {"spins along c": {"Co": 0.039, "Pt2": 0.003, "Pt4": 0.002}, "spins along a": {"Co": 0.045, "Pt2": 0.002, "Pt4": 0.003}}}, "structure": {"cell": {"a": 3.866, "c": 11.596}, "sites": [["Co", "1a", 0, 0, 0], ["Pt", "1c", 0.5, 0.5, 0], ["Pt", "2e", 0, 0.5, 0.5], ["Pt", "2h", 0.5, 0.5, 0.333], ["Pt", "4i", 0, 0.5, 0.1664], ["Cu", "2g", 0, 0, 0.3343]], "relaxed_in": "r²SCAN", "starting_structure": "a calculated one from the Alexandria database"}, "ground_state": {"method": "r²SCAN", "program": "dft", "energy_above_hull_meV_per_atom": 1, "magnetic_order": "antiferromagnetic"}, "notes_on_the_results": {"notes": ["Spin–orbit coupling is added to the collinear state by second variation. In r²SCAN the spin moments within atomic spheres are Co ±2.33; Pt4 ±0.05 and 0.00 μB.", "The easiest direction is c. Spins along a cost 0.244 meV per magnetic atom more, and along b, the hardest, 0.564. The barrier between the first two is K = 0.225 MJ/m³, to within about 0.094 from the k-points and how they are summed. The order has less symmetry than the crystal, and this is for the domain whose spins are reversed by the shortest step along b and kept by that along a.", "In meV per magnetic atom, the energy along a less that along c is made of +0.162 from spin–orbit coupling in second variation with smearing, +0.091 from removing the smearing and −0.009 from the dipolar fields between the atoms (without a sample's shape). Half the change in each element's spin–orbit energy is Co −0.076, Pt +0.310, Cu +0.026. That splits what two elements cause together equally between them, and would add up to the first part if second order were exact. Here the shares add up to +0.260, which is far from it, so they are at best a rough guide to which element causes the anisotropy.", "Orbital moments are means over a site's atoms, projected on orthogonalised (Löwdin) atomic orbitals, in second variation, and positive where parallel to the atom's spin.", "The dipolar part is summed over the spin density of the run without spin–orbit coupling. It leaves out each atom's field on itself, taking an atom to be all the points that lie nearest to it.", "In its projected form, r²SCAN sees the spin density only along the direction that is being tested, so a tilt of the spins away from that direction has no exchange field.", "The finest k-mesh has 1,440 points. The directions' energies are summed on it by tetrahedra, which have no smearing but converge more slowly with the k-mesh. The density, the spin and orbital moments and the elements' shares have a Gaussian smearing of 0.1 eV. The PAW data and the cutoff, of 627 eV, are the defaults of the DFT code."]}, "run_times": {"this_property": ["r²SCAN single point (24 atoms, 180 k-points, spin-polarised): 41 s on 16 vCPUs (Intel Xeon).", "NumPy and SciPy, dipolar sum over the spin density: 9 s on 16 vCPUs (Intel Xeon).", "r²SCAN single point with force-theorem magnetic anisotropy, continued from the converged state (24 atoms, 180 k-points, 1,440-point k-mesh for the non-self-consistent bands, spin-polarised): 11 min on 16 vCPUs (Intel Xeon).", "Together these used 3.2 vCPU-hours."]}}